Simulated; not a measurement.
{"formula": "HfTi3O8", "space_group": "P-1", "property": "point defect", "of": {"defect": "F on O's site", "site": ["O", "2i", 0.4231, 0.6312, 0.6524]}, "method": {"name": "r²SCAN supercell at one k-point, searched from several starting structures in PBEsol, corrected for its size, and set against HSE06's band edges", "program": "VASP 6.6.1, with our DFT code for the band edges and the permittivity, and pydefect 0.10.1 for the correction", "known_error": "Twenty donors' levels were 0.15 eV from measured ones on average, but the seven deeper than 0.1 eV were 0.4 off and the worst 1.4; formation energies were 0.5 eV off for Schottky and Frenkel pairs, nearly all in halides, and a like calculation of neutral oxygen vacancies was 0.8 eV off."}, "notes": ["Only the nearest neighbours are listed, so longer bonds may be left out. In such a compound of Ti, HSE06's gap may be too wide as well as too narrow, and the levels' depths err with it. The edges' error also passes into the formation energies of charged states, and of those with a shallow or localised carrier.", "The remaining notes are on the crystal's structure and ground state.", "The gap in r²SCAN is typically 20 to 30% too narrow, by our tests."], "caution": "Some of these results are doubtful; see the notes after them.", "structure": {"cell": {"a": 4.891, "b": 5.16, "c": 9.853, "alpha": 91.16, "beta": 90.99, "gamma": 99.23}, "sites": [["Hf", "2i", 0.2148, 0.2923, 0.228], ["Ti", "2i", 0.2172, 0.2761, 0.7245], ["Ti", "2i", 0.2349, 0.7904, 0.5234], ["Ti", "2i", 0.2372, 0.7901, 0.0265], ["O", "2i", 0.0377, 0.0412, 0.3764], ["O", "2i", 0.0461, 0.0427, 0.8702], ["O", "2i", 0.0598, 0.5562, 0.3781], ["O", "2i", 0.0687, 0.5327, 0.881], ["O", "2i", 0.4231, 0.6312, 0.6524], ["O", "2i", 0.4411, 0.1368, 0.5934], ["O", "2i", 0.4409, 0.6567, 0.1605], ["O", "2i", 0.4441, 0.1448, 0.0863]], "relaxed_in": "r²SCAN", "starting_structure": "an ordered model of a disordered alloy, made by putting other elements into a structure from the Materials Project or the Crystallography Open Database and relaxing it with the learned potential PET-OMat"}, "values": {"host_band_gap_eV": 4.06, "stable_charges": [1, 0], "further_charges_may_be_stable": true, "transition_levels": [{"charges": "+1/0", "above_valence_band_eV": 3.42, "below_conduction_band_eV": 0.64, "kind": "electron localised at the defect"}], "formation_energy_with_fermi_level_at_valence_band_top_eV": {"+1": -3.21, "0": 0.21}, "formation_energy_with_fermi_level_in_mid_gap_eV": -1.19, "growth_for_these_energies": {"favours_the_defect": "most", "chemical_potentials_from_elements_at_0_K_eV": {"F": -4.13, "O": -3.78}, "in_equilibrium_with": ["the phases into which the crystal would decompose, in its place", "solid HfO₂ from the Materials Project", "solid Ti₃O₅F (structure by analogy)"]}, "unpaired_electrons": {"+1": 0, "0": 1}, "capture_of_a_carrier": {"charge_before": 0, "captures": "hole", "zero_phonon_line_eV": 3.42, "relaxation_energy_eV": 0.59, "mean_phonon_energy_meV": 80, "huang_rhys_factor": 7.4, "classical_barrier_to_nonradiative_capture_eV": 3.39, "emission_peak_if_radiative_eV": 2.83, "emission_width_at_300_K_eV": 0.54}}, "ground_state": {"method": "r²SCAN", "program": "our DFT code", "energy_above_hull_meV_per_atom": 50, "magnetic_order": "none"}, "notes_on_the_results": {"notes": ["Charges from +1 to −1 were calculated, in a supercell of 96 atoms whose images lie 10.3 Å apart. There, at one mean-value k-point, away from Γ, VASP relaxed ten defect structures with PBEsol, and then, with r²SCAN, the best at each charge that the defect held. A relaxation stops, often at its first step in the second functional, once it is predicted to gain under 4 meV more in the first or 8 meV in the second, and that gain is counted. One that runs out of steps may have up to 50 meV left. The size correction (after Kumagai and Oba) uses a static permittivity of 20 to 37 by axis. Of three sites it is on the one that is lowest at a charge of +1, by 0.23 and 0.23 eV in PBEsol. Its other charges were started only there, and on another site its levels may differ. Of the eight sites that O has, only three were calculated.", "Aligned by the mean electrostatic potential, HSE06's valence-band top lies 0.63 eV below r²SCAN's, and its conduction-band bottom 0.57 eV above r²SCAN's, whose gap is 2.85 eV with the supercell's settings. These values leave out spin–orbit coupling, which hardly changes the ground state's gap. Unless it is said below, a deep level stays put while those edges move, so its depth changes by that edge's shift.", "At the level (+1/0) the electron is localised on a single Ti (one with 1 F and 6 O neighbours). Its energy is taken from the orbital that it fills, in the distorted cell with that orbital empty, since r²SCAN would spread it out, and moves with the conduction-band bottom from r²SCAN to HSE06. It isn't known whether the defect can turn negative, since no starting structure put a second electron into the first one's distortion.", "At a charge of +1, it has 2 Ti at 2.05 to 2.27 Å, 1 Hf at 2.11 Å and 1 O at 2.40 Å, where O had 2 Ti at 1.84 to 2.09 Å, 1 Hf at 2.09 Å and 1 O at 2.42 Å. At a charge of 0 the defect has the localised electron. 76% of its orbital is on one Ti. The Ti's 6 bonds to O, of 1.91 to 2.38 Å, change by between −0.03 and +0.09 Å, and its bond to F, of 2.05 Å, hardly changes.", "These energies put the crystal 50 meV per atom above its competing phases of other formulas, so it is taken as level with them, which narrows the chemical potentials' range or fixes them.", "At a charge of 0 the defect can capture a hole from the valence-band top, which frees 3.42 eV. The atoms then move, by 1.1 amu^½ Å in mass-weighted distance, and give 0.59 eV to phonons, so the emission peaks at 2.83 eV. Of that relaxation, 0.23 eV is the correction for the cell's size, mostly for the ions' polarisation beyond it. The motion and its forces are only those within the cell. By the forces that set off that motion, the phonons' mean energy is 80 meV, and so the Huang–Rhys factor is 7.4. That makes the band 0.51 eV wide at half its height in the cold, and 0.54 eV at 300 K. The two states' parabolas cross 3.4 eV up, which is the classical barrier to capture without light. Any error in HSE06's gap passes into these energies. Stiff modes rule the phonons' mean energy, so the Huang–Rhys factor is a lower bound. In our tests in GaN, this method's emission peaks were 0.15 to 0.9 eV too low.", "By this method an electron also traps itself in the perfect crystal, by 0.32 eV, so no more than the rest of its depth binds it to the defect.", "F₂ and O₂ are taken as no richer than at 1000 K and 1 bar, and all else is at 0 K. With the Fermi level less than 3.21 eV above the valence-band top its energy is below zero, so it would form until it had pushed the Fermi level back. No growth is in equilibrium with so unstable a crystal. Its own atoms' chemical potentials are on average 0.05 eV higher than those that are used, and one element's may be several times that, which would shift the formation energies, but not the levels."]}, "run_times": {"this_property": ["Our DFT code, r²SCAN single point (24 atoms, 40 k-points): 13 s on 4 vCPUs (AMD EPYC).", "Our DFT code, HSE06 single point with band energies (24 atoms, 50 k-points, bands at 5 k-points): 3.5 min on 16 vCPUs (AMD EPYC).", "Our DFT code, r²SCAN single point with band energies (24 atoms, 96 k-points, bands at 4 k-points): 9 s on 16 vCPUs (AMD EPYC).", "Our DFT code, r²SCAN DFPT Γ-point phonons, permittivity and Born charges with their ground state (24 atoms, 64 k-points, 64-point k-mesh for the density and further k-points of its own for the field's response): 1.7 min on 16 vCPUs (AMD EPYC).", "pydefect, finite-size charge corrections, 15 runs: 2 to 4 s each on 4 vCPUs (Intel Xeon), summing to 36 s.", "Its runs, timed or not, include those on the perfect crystal, and any on an element, but not those behind its hull of competing phases."]}}